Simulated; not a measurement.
{"formula": "KGdTe2", "space_group": "R-3m", "property": "electric field gradients and quadrupole couplings", "method": {"name": "r²SCAN+rVV10", "program": "dft", "known_error": "In our tests on 74 crystals, none a known magnet or with a U, 83 quadrupole couplings lay typically 10% from the measured ones, but small ones can be far off, and in four salts with nearly degenerate d orbitals Fe's Mössbauer splittings were mostly 1.6 to 3 times too large."}, "notes": ["The gradients are for atoms at rest. Vzz is the tensor's principal value of largest size. A coupling is the size of eQVzz/h, for the isotope's tabulated quadrupole moment Q (Stone, IAEA, INDC(NDS)-0833, 2021).", "Spin–orbit coupling is left out, which can move the gradients at and beside Gd and Te. In our tests it moved some heavy elements' by next to nothing, and Bi's in Bi₂Se₃ by over half.", "The gradient at Gd is less sure than the known error says: in our tests on three metals, Gd's was 0.4 to 1.6 times the measured one.", "The gradients are those of the magnetic state, whose order, uneven filling of the orbitals or slight distortion can give a site a gradient or an asymmetry that the structure's symmetry forbids. Where it makes a site's atoms differ, the largest is given. An NQR line leaves out the hyperfine field of that order, which would split it.", "The remaining notes are on the crystal's structure and ground state.", "The gap in r²SCAN+rVV10 is typically 20 to 30% too narrow, by our tests.", "With spin–orbit coupling a gap in r²SCAN+rVV10 is usually too narrow, so it needn't be nearer the real one than the gap without.", "r²SCAN+rVV10 can choose the wrong magnetic order, or give one to a crystal that really has none."], "structure": {"cell": {"a": 4.501, "c": 24.287}, "sites": [["K", "3a", 0, 0, 0], ["Gd", "3b", 0, 0, 0.5], ["Te", "6c", 0, 0, 0.2378]], "relaxed_in": "r²SCAN+rVV10", "starting_structure": "a measured one from the Crystallography Open Database"}, "values": {"sites": {"K": {"Vzz_1e21_V_per_m2": -0.82, "asymmetry": 0.0, "Vzz_axis": "along c", "isotope": "39K", "quadrupole_coupling_size_MHz": 1.2, "highest_NQR_line_MHz": 0.599}, "Gd": {"Vzz_1e21_V_per_m2": 0.54, "asymmetry": 0.13, "isotope": "155Gd", "quadrupole_coupling_size_MHz": 16.4, "highest_NQR_line_MHz": 8.24}, "Te": {"Vzz_1e21_V_per_m2": -0.24, "asymmetry": 0.12}}}, "ground_state": {"method": "r²SCAN+rVV10", "program": "dft", "energy_above_hull_meV_per_atom": 0, "magnetic_order": "antiferromagnetic"}, "run_times": {"this_property": ["r²SCAN+rVV10 single point with electric field gradients (8 atoms, 128 k-points, spin-polarised): 16 s on 16 vCPUs (AMD EPYC)."]}}